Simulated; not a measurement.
{"material": "amorphous Hf₆₀Sr₃₃Ti₇ oxide", "nominal_atomic_percent": {"Hf": 22.47, "O": 62.55, "Sr": 12.36, "Ti": 2.62}, "how_its_cells_were_made": "The learned potential PET-MAD-S 1.6 cooled 6 melts of about 100 atoms (starting temperature 4400 to 4500 K) at 97 to 300 K/ps, with its pressure corrected to DFT's, to 45% of their starting temperature, and then to 300 K in a few ps. VASP, in r²SCAN+rVV10 without spin, then relaxed each glass's atoms and volume at 0 K. Springs kept the hot anions from pairing. So fast a quench leaves more disorder than a real glass has, and the composition may really crystallise or unmix.", "cell": "Number 5 of 6. One cell's values scatter about the glass's.", "atoms_in_the_cell": {"Hf": 23, "O": 63, "Sr": 13, "Ti": 2}, "structure": {"method": "A learned potential's quench, last relaxed in r²SCAN+rVV10 by our DFT code.", "cubic_cell_side_angstrom": 11.257, "positions_angstrom": {"Hf": [[0.57, 9.93, 8.88], [1.98, 7.62, 7.57], [5.72, 9.94, 7.44], [3.01, 10.18, 5.63], [0.03, 10.47, 1.11], [7.98, 4.82, 10.7], [5.79, 0.67, 1.2], [6.19, 9.25, 4.1], [4.27, 4.46, 7.21], [9.06, 2.3, 0.97], [9.84, 7.53, 11.23], [4.28, 4.11, 10.98], [4.42, 7.22, 5.72], [0.6, 1.76, 10.73], [2.28, 7.28, 0.44], [2.99, 2.13, 1.68], [0.57, 4.53, 6.34], [10.12, 1.65, 7.38], [5.06, 1.47, 4.91], [3.48, 9.73, 2.3], [9.93, 6.61, 8.28], [8.58, 0.88, 3.87], [8.98, 8.72, 2.77]], "O": [[5.32, 10.76, 5.46], [2.16, 8.61, 9.33], [8.08, 6.59, 0.44], [0.24, 2.48, 8.82], [0.13, 2.65, 6.11], [3.08, 5.73, 10.7], [7.08, 1.85, 4.65], [2.35, 2.8, 11.04], [10.24, 7.34, 2.03], [4.2, 8.67, 4.11], [4.82, 5.81, 4.44], [5.23, 2.95, 6.27], [6.09, 8.3, 8.74], [4.25, 3.52, 8.9], [8.01, 10.16, 4.13], [8.0, 2.74, 10.56], [1.55, 10.35, 6.99], [6.23, 8.31, 5.98], [8.57, 7.22, 6.76], [0.79, 5.85, 7.92], [7.09, 7.9, 2.93], [10.14, 0.69, 0.06], [3.5, 6.32, 7.41], [1.18, 0.82, 1.31], [8.75, 9.2, 0.84], [2.26, 7.68, 5.56], [8.49, 5.38, 4.24], [1.77, 2.86, 3.01], [3.67, 0.11, 1.18], [5.86, 5.79, 6.86], [9.85, 5.58, 10.02], [9.85, 5.1, 6.76], [4.03, 8.43, 0.82], [8.42, 2.43, 7.68], [7.67, 1.02, 1.9], [0.12, 5.59, 4.7], [3.14, 0.95, 5.52], [10.28, 11.09, 8.26], [1.62, 9.2, 1.38], [6.21, 10.8, 10.9], [9.84, 2.15, 2.97], [1.59, 0.18, 9.73], [3.86, 8.91, 7.03], [7.43, 10.75, 7.78], [9.73, 0.68, 5.54], [10.39, 10.31, 2.87], [7.65, 5.64, 8.75], [2.14, 10.26, 3.81], [8.47, 4.18, 1.42], [9.84, 8.01, 4.6], [1.91, 6.45, 2.14], [6.01, 5.06, 11.12], [10.85, 3.25, 0.4], [2.54, 4.03, 6.31], [3.92, 4.0, 1.68], [5.52, 10.29, 2.51], [5.07, 2.17, 0.1], [4.59, 0.12, 8.22], [9.01, 8.06, 9.35], [10.9, 9.44, 10.64], [4.64, 1.71, 3.01], [11.18, 8.23, 7.69], [0.49, 6.93, 10.96]], "Sr": [[6.34, 1.74, 8.99], [2.53, 1.59, 7.79], [0.66, 1.12, 4.14], [0.9, 4.74, 10.08], [10.7, 4.71, 2.41], [6.39, 8.25, 0.12], [8.57, 10.49, 9.98], [0.85, 8.03, 3.64], [3.72, 10.3, 10.2], [2.83, 4.88, 3.62], [9.25, 9.66, 6.43], [7.56, 3.9, 6.08], [6.62, 5.45, 2.52]], "Ti": [[6.96, 6.98, 7.77], [9.57, 6.31, 5.22]]}}, "density": {"method": "The volume that VASP's r²SCAN+rVV10 gave after the learned potential's quench.", "known_error": "It was 4% from the measured density (root mean square) in 45 oxide glasses and dense films.", "g_per_cm3": 7.39}, "thermal_conductivity": {"method": "Calculated by the harmonic theory of Allen and Feldman, in r²SCAN+rVV10 without spin, by our plane-wave PAW DFT code. That relaxed the cell's atoms again at its volume, to 0.003 eV/Å, and found its force constants by perturbation theory, at 500 eV and Γ. They were interpolated to 4×4×4 wavevectors, with the long-ranged forces of the Born charges. A mode's diffusivity sums its couplings to the others by the heat flux, and we gave that sum's delta function a Gaussian's standard deviation of 0.98 meV, which is four spacings of the lower half of the modes. The modes have Bose–Einstein statistics, and the structure is frozen at every temperature. Anharmonicity, the long free paths of sound waves, any electrons' heat and a film's interfaces are left out.", "known_error": "It usually reads low, and it failed its check on films. For about 55 bulk oxide glasses at room temperature, it gave a median 0.8 of the measured value, and 0.65 to 1.1 for eight in ten. About a quarter of those were measured as diffusivities, which we multiplied by our own heat capacities. For 19 oxide and nitride films the median was 0.8 too, but that range was 0.5 to 1.6, and it predicted the changes between one laboratory's films no better than assuming none. In–Zn and In–Ga–Zn oxides read 0.45 to 0.75, and no oxide of Hf or Zr could be checked. Other temperatures are nearly unchecked, and the cold values can be much lower still, as Si₃N₄'s was at 100 K.", "cautions": ["Some of these results are doubtful; see the notes after them."], "at_300_k_w_per_m_k": 0.701, "along_x_y_and_z_at_300_k_w_per_m_k": [0.75, 0.671, 0.683], "by_temperature_w_per_m_k": {"100 K": 0.388, "150 K": 0.51, "200 K": 0.597, "250 K": 0.658, "300 K": 0.701, "400 K": 0.754, "500 K": 0.782, "600 K": 0.799}, "notes_on_the_results": {"cautions": ["In this cell, some interpolated modes away from Γ are imaginary, and are left out."]}}, "dielectric_response": {"method": "Perturbation theory in r²SCAN+rVV10 by our DFT code, on a shifted 2×2×2 mesh, with the ions' part from the harmonic modes at Γ. One soft mode can dominate that part in a cell.", "known_error": "These weren't themselves checked against measurements. In 356 oxide cells both constants were a median 2% above those of a method in VASP, whose static constant erred by about 25% against measured oxides. That one was 1.6 to 1.8 times too high for five of nine films with much La or Zr, and only 0.4 to 0.6 of the four highest measured constants, those of Nb₂O₅, SrTa₂O₆, LaLuO₃ and a bismuth borate.", "electronic_dielectric_constant": 3.86, "static_dielectric_constant": 18.4, "mean_born_charges_e": {"Hf": 4.7, "O": -2.38, "Sr": 2.58, "Ti": 4.11}}, "notes_on_the_results": {"remarks": ["1 of the 6 melts showed Bragg peaks at first, and ended amorphous only when cooled again, faster."]}, "run_times": ["r²SCAN+rVV10 relaxation, perturbation theory with a field and Allen–Feldman sums in our DFT code (101 atoms): 987 s on 16 vCPUs (AMD EPYC)."]}